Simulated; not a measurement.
{"formula": "Hf3ZnN", "space_group": "Cmcm", "property": "optical response and colour of a metal", "method": {"name": "r²SCAN", "program": "dft", "known_error": "In our tests on 21 metals, its reflectance near 633 nm missed the measured one by 4 percentage points in the median, but by 19 to 28 in copper, TiN and AuAl₂, and in an earlier test by 38 in VN."}, "notes": ["The spectrum is that of independent particles, without local fields or spin–orbit coupling. The free electrons' damping isn't calculated, but taken as 0.1 eV. The transitions between bands are smeared by 0.1 eV, and their lifetimes, which would smooth peaks and dips, are left out.", "A reflectance is a flat surface's at normal incidence, and the colour is that of its mirror reflection in daylight. They and ε are means over polarisations. The film is free-standing and has that mean ε, and the sunlight is AM1.5G. The sphere is far smaller than the wavelength, and a value for a range is a mean over photon energy.", "The lowest plasmon is taken as the first energy at which ε₁ rises through zero with an ε₂ under 2, or under 5 if that zero is sharp. The strongest peak of energy loss can lie far higher. Over 8 eV ε₁ often grazes zero, so the plasmon can be many eV wide, and another zero could have counted. Its energy hasn't been tested against measurement."], "structure": {"cell": {"a": 3.314, "b": 11.222, "c": 8.762}, "sites": [["Hf", "4c", 0, 0.0483, 0.25], ["Hf", "8f", 0, 0.3713, 0.0468], ["Zn", "4c", 0, 0.7463, 0.25], ["N", "4a", 0, 0, 0]], "relaxed_in": "r²SCAN", "starting_structure": "a calculated one from the Materials Project"}, "values": {"unscreened_plasma_energy_of_free_electrons_eV": 3.9, "least_unscreened_plasma_energy_over_polarisations_eV": 2.66, "polarisation_of_plasmon_and_onset": "along a", "lowest_plasmon_eV": 16.91, "interband_onset_eV": null, "reflectance_percent": {"450 nm": 44, "550 nm": 49, "633 nm": 49, "650 nm": 49}, "permittivity_at_633_nm": {"ε1": 4.9, "ε2": 18}, "interband_ε2": {"0.5 eV": 30, "0.75 eV": 18, "1 eV": 19, "1.25 eV": 18, "1.5 eV": 15, "2 eV": 18, "3 eV": 10, "5 eV": 7.3}, "colour_CIELAB": {"L*": 75, "a*": -2, "b*": 5, "C*": 5}, "sunlight_absorbed_by_an_opaque_piece_percent": 49, "daylight_through_a_10_nm_film_percent": 26, "width_of_hyperbolic_range_eV": 0.0, "absorption_of_a_small_sphere_in_water_um2_per_um3": {"400 to 700 nm": 17, "700 to 1350 nm": 6.7}, "mean_interband_ε2_from_800_to_2500_nm": 19}, "ground_state": {"method": "r²SCAN", "program": "dft", "energy_above_hull_meV_per_atom": 0, "magnetic_order": "none"}, "notes_on_the_results": {"notes": ["The free electrons' plasma energy is 3.90 eV (5.4 along a, 2.7 along b and 3.0 along c). The plasmon is given for light polarised along a, where the crystal conducts best. That polarisation's ε₁ first rises through zero at 1.51 eV, but with an ε₂ of 11 that is too damped to count as a plasmon. The lowest zero that is sharp, or has little loss, is the plasmon at 16.91 eV.", "For light polarised along a, the ε₂ of the transitions between bands is already over 1 at 0.3 eV, the lowest energy that is looked at, so no onset is given. A clear window, in which it stays under 1 just above the plasmon, is looked for only where the plasmon lies under 5 eV.", "The absorption of a small sphere of it in water has no strong, clear peak between 0.5 and 5 eV, but rises to 52 μm² per μm³ by 5 eV. The sphere's plasmon needs ε₁ near −3.5 and a small ε₂.", "From 0.64 eV to 1.50 eV, ε₁ is negative for one polarisation and positive for another, and that is the widest of several such stretches. But to count as hyperbolic it has to be larger in size than ε₂ in both, and no such range is 0.05 eV wide. Within that stretch it comes nearest at 1.00 eV, where ε is −15 + 15i along a, 13 + 21i along b and 10 + 25i along c."]}, "run_times": {"this_property": ["r²SCAN single point with independent-particle optics (10 atoms, 432 k-points, 80 empty bands): 75 min on 4 vCPUs (AMD EPYC)."]}}